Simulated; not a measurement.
{"formula": "ZnRhF7", "space_group": "Imma", "property": "Bader charges", "method": {"name": "r²SCAN, with Bader's analysis of the density", "program": "our DFT code", "known_error": "In our tests on over 100 crystals, our DFT code's and VASP's mean charges of an element differed by 0.01 e in the median, and by about 0.3 e at most, in perchlorates, where our DFT code's match a calculation with all the electrons."}, "notes": ["Sites are numbered by element in the order of the structure's list, and are given only where an element's atoms differ by 0.05 e or more.", "A Bader charge is not an oxidation state: in a salt it's usually smaller, and in an alloy it also counts how the atoms share the space.", "Our own script averages the atoms' charges, and gives any maximum of the density on a bond between two like atoms of a non-metal or metalloid to those atoms.", "The remaining notes are on the crystal's structure and ground state.", "r²SCAN can choose the wrong magnetic order, or give one to a crystal that really has none."], "caution": "The crystal's structure or ground state is in some doubt; see the notes after the results.", "structure": {"cell": {"a": 7.184, "b": 11.175, "c": 6.525}, "sites": [["Zn", "4c", 0.25, 0.25, 0.25], ["Rh", "4a", 0, 0, 0], ["F", "4e", 0, 0.25, 0.3416], ["F", "8h", 0, -0.0271, 0.2739], ["F", "16j", 0.1882, 0.1185, 1.0336]], "relaxed_in": "r²SCAN", "starting_structure": "a calculated one from the Open Quantum Materials Database"}, "values": {"mean_charges_e": {"Zn": 1.58, "Rh": 2.28, "F": -0.55}, "charges_of_unlike_sites_e": {"F1": -0.72, "F2": -0.42, "F3": -0.57}, "mean_basin_volumes_Å3": {"Zn": 8.5, "Rh": 9.6, "F": 14.6}}, "ground_state": {"method": "r²SCAN", "program": "our DFT code", "energy_above_hull_meV_per_atom": 0, "magnetic_order": "antiferromagnetic", "kind_of_order_is_decided_in_this_method": false}, "notes_on_the_results": {"notes": ["The basins leave out 8% of the cell, where the density is under 0.001 electrons per bohr³.", "The remaining notes are on the crystal's structure and ground state.", "The crystal's relaxation moved far from the starting structure.", "The magnetic order is undecided, since the lowest states are too close to rank with confidence.", "The gap depends on the order: in r²SCAN and on the same k-points, another state, with a net moment of 2.0 μB per formula unit, has a gap that is 0.14 eV narrower.", "Without a U, the gap in r²SCAN of a compound with moments on an open d shell can be several times too narrow.", "The ground state leaves out spin–orbit coupling, which is strong on Rh, and can change or remove the moments, and with them the order and any gap."]}, "run_times": {"this_property": ["Our DFT code, r²SCAN single point with Bader charges (36 atoms, 72 k-points, spin-polarised): 42 s on 16 vCPUs (AMD EPYC)."]}}